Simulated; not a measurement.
{"formula": "Zn2P2O7", "space_group": "P-1", "property": "elastic stiffness", "method": {"name": "r²SCAN, from the stresses under strains of about 1% with the atoms relaxed, at 0 K", "program": "dft", "known_error": "In our tests of r²SCAN on semiconductors and insulators without moments, the bulk modulus was typically 6% from the measured one (167 crystals), and the shear modulus 4%, mostly too high (57)."}, "notes": ["The constants are the independent ones, in Voigt's notation, with x along a and y in the plane of a and b.", "The first three moduli are a polycrystal's, as Hill's means of Reuss's and Voigt's bounds, and they give the sound speeds and the Debye temperature. The hydrostatic bulk modulus is a single crystal's, in the limit of zero pressure. The minimum conductivity is Cahill's estimate of what vibrations alone would carry in the same solid fully disordered, at high temperature, and isn't the crystal's.", "An elastically stable crystal can still have unstable vibrations.", "The remaining notes are on the crystal's structure and ground state.", "The gap in r²SCAN is typically 20 to 30% too narrow, by our tests."], "caution": "Some of these results are doubtful; see the notes after them.", "structure": {"cell": {"a": 4.561, "b": 5.083, "c": 5.598, "alpha": 101.76, "beta": 100.49, "gamma": 100.63}, "sites": [["Zn", "2i", 0.4721, 0.3421, 0.7135], ["P", "2i", 0.0904, 0.7914, 0.7905], ["O", "1a", 0, 0, 0], ["O", "2i", 0.2148, 0.3868, 0.3752], ["O", "2i", 0.2735, 0.617, 0.9221], ["O", "2i", 0.2755, 0.9559, 0.6505]], "relaxed_in": "r²SCAN", "starting_structure": "a calculated one from the Open Quantum Materials Database"}, "values": {"bulk_modulus_GPa": 91.7, "shear_modulus_GPa": 46.4, "young_modulus_GPa": 119, "poisson_ratio": 0.28, "elastically_stable": true, "elastic_constants_GPa": {"C11": 171, "C12": 122, "C13": 59.9, "C22": 226, "C23": 104, "C33": 120, "C44": 66.6, "C55": 52.7, "C66": 81.0, "C14": -3.6, "C15": 30.8, "C16": 14.1, "C24": -6.8, "C25": 15.7, "C26": 24.8, "C34": 3.0, "C35": 38.1, "C36": 25.2, "C45": 2.4, "C46": -4.4, "C56": -1.5}, "density_g_per_cm3": 4.16, "hydrostatic_bulk_modulus_GPa": 62.5, "bulk_modulus_bounds_GPa": [62.5, 121], "shear_modulus_bounds_GPa": [37.4, 55.5], "universal_anisotropy_index": 3.4, "bulk_over_shear_modulus": 1.98, "young_moduli_along_x_y_z_GPa": [93.9, 86.9, 48.7], "linear_compressibilities_along_x_y_z_per_TPa": [6.54, -3.94, 13.4], "longitudinal_sound_speed_km_per_s": 6.08, "transverse_sound_speed_km_per_s": 3.34, "mean_sound_speed_km_per_s": 3.72, "debye_temperature_K": 498, "minimum_lattice_thermal_conductivity_W_per_m_K": 1.4}, "measured": ["Measured on Zn2P2O7 (α, C2/c): density 4.13 g/cm³ (single crystal, X-ray density, X-ray diffraction)."], "ground_state": {"method": "r²SCAN", "program": "dft", "energy_above_hull_meV_per_atom": 8, "magnetic_order": "none"}, "notes_on_the_results": {"notes": ["The crystal is so anisotropic that its polycrystal's moduli are only a rough guide.", "The remaining notes are on the crystal's structure and ground state.", "The crystal's relaxation began in space group P1 with 11 atoms in the primitive cell, and ended within 0.03 Å of the higher symmetry of space group P-1.", "The crystal lies 8 meV per atom above another structure of this formula, one from the Materials Project in space group Pbcm."]}, "run_times": {"this_property": ["r²SCAN relaxation in a fixed cell for the elastic constants, 13 runs (11 atoms, 180 k-points): from 11 s (5 steps) to 37 s (6 steps) on 16 vCPUs, summing to 4.7 min."]}}